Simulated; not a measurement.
{"formula": "Ce2H2BrCl3", "space_group": "P3m1", "property": "band gap", "method": {"name": "HSE06, without phonons or spin–orbit coupling", "program": "dft", "known_error": "We have no test on such magnets, and in our tests on 44 magnetic insulators of 3d metals HSE06 missed the measured gap by 0.7 eV on average."}, "notes": ["The remaining notes are on the crystal's structure and ground state.", "r²SCAN leaves the 4f electron of trivalent Ce at the Fermi level, which can make an insulator a metal. A partly filled 4f shell has several states in r²SCAN, and a calculation can end in one that is up to 0.1 eV per atom above the lowest.", "r²SCAN+rVV10 can choose the wrong magnetic order, or give one to a crystal that really has none."], "caution": "The crystal's structure or ground state is in some doubt; see the notes after the results.", "structure": {"cell": {"a": 3.984, "c": 13.126}, "sites": [["Ce", "1a", 0, 0, 0], ["Ce", "1a", 0, 0, 0.4873], ["H", "1b", "1/3", "2/3", 0.4872], ["H", "1c", "2/3", "1/3", 0.9984], ["Br", "1b", "1/3", "2/3", 0.85], ["Cl", "1b", "1/3", "2/3", 0.1336], ["Cl", "1c", "2/3", "1/3", 0.3527], ["Cl", "1c", "2/3", "1/3", 0.6217]], "relaxed_in": "r²SCAN+rVV10", "starting_structure": "a calculated one from the Open Quantum Materials Database"}, "values": {"band_gap_eV": 4.12, "gap_type": "direct", "valence_top_at": "Γ", "conduction_bottom_at": "Γ", "least_direct_gap_eV": 4.12}, "ground_state": {"method": "r²SCAN+rVV10", "program": "dft", "energy_above_hull_meV_per_atom": 0, "band_gap_eV": 0.74, "magnetic_order": "ferromagnetic", "kind_of_order_is_decided_in_this_method": false}, "notes_on_the_results": {"notes": ["Both edges belong to the majority spin.", "HSE06 was started in more than one way, since it can stay in whichever state of an open shell it begins with.", "The run that is given began from a filling of the orbitals that a search in PBEsol+U had found, with a U on the d or f orbitals in its semilocal first stage alone.", "It ends 5.3 meV per atom below the state that HSE06 reaches from r²SCAN+rVV10's moments alone, on the same structure.", "Its orbitals have less symmetry than the structure, which wasn't relaxed in that state.", "A distortion would probably widen the gap, and an edge may lie at only some of the k-points that the structure makes equivalent.", "The remaining notes are on the crystal's structure and ground state.", "The magnetic order is undecided, since the runs disagree on how the lowest states rank.", "The magnetic order is in doubt, since the runs that ranked the orders may have filled the orbitals differently.", "In its magnetic order, a distortion strains the crystal by up to 0.4% and shifts atoms by up to 0.01 Å, which is averaged out in the structure that is given."]}, "run_times": {"this_property": ["HSE06 single point with band energies, with its SCF unconverged (8 atoms, 42 k-points, bands at 7 k-points, spin-polarised): 22 s on 16 vCPUs (AMD EPYC).", "HSE06 single point with band energies, 3 runs (8 atoms, 42 k-points, spin-polarised): from 8.8 min (bands at 7 k-points) to 10 min (bands at 2 k-points) on 16 vCPUs, summing to 29 min.", "PBEsol+U single point (8 atoms, 15 k-points, spin-polarised): 54 s on 4 vCPUs (Intel Xeon).", "PBEsol+U single point (8 atoms, 15 k-points, spin-polarised): 7 s on 16 vCPUs (Intel Xeon).", "PBEsol+U search for the lowest filling of the orbitals (8 atoms, 15 k-points, spin-polarised, light settings): 33 s on 4 vCPUs (Intel Xeon).", "Together these used 8.0 vCPU-hours."]}}